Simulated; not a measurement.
{"formula": "SrIrGa5", "space_group": "P4/mmm", "property": "orbital make-up of the electronic states", "method": {"name": "r²SCAN, with Löwdin's projections of the states", "program": "our DFT code", "known_error": "In our tests on 61 crystals, our DFT code and VASP agreed within 0.05 eV on a centre and 1 point on a share nine times in ten, but another choice of orbitals often changes a share by 10 to 60% of itself, and typically moves a centre by 0.1 eV, or by 0.3 for an early metal's d and 0.7 for a metal's p."}, "notes": ["Our DFT code projects the states on free atoms' orbitals, made orthogonal by Löwdin's method, and our own script averages over energy, so counts and shares are approximate.", "A shell's centre is the mean energy of the middle 80% of its filled states, over all its element's atoms, and its marks are the means around their 10% and 90% points. Its count includes its share of the bonds, so a formally empty shell has one too.", "Energies are from the Fermi level, and states are counted down to −12 eV, or −17 for Ga 4s and Ga 4p. A shell may have gaps between its marks, so its centre is a mean and needn't be a level. Weight in a distant band can pull a mark far out, and the centre too.", "Densities of states are of both spins, and are converged to about 5%, except beside narrow peaks and in dips. Those at the Fermi level are averaged over about 0.1 eV, so beside a steep edge they take in its tail.", "The rest of the states lies in shells that aren't named, such as most elements' outer s, or in no orbital, as between the atoms. Most metals' empty p shells aren't projected on, so their neighbours' counts and shares take in part of that weight.", "The empty d shell of Sr is projected on for the shares, and not for the counts.", "The d shell of Sr is wide enough to take in part of the neighbours' states, so its weight at the Fermi level can be too high.", "These states are calculated without spin–orbit coupling, which would split Ir 5d."], "structure": {"cell": {"a": 4.415, "c": 7.008}, "sites": [["Sr", "1a", 0, 0, 0], ["Ir", "1b", 0, 0, 0.5], ["Ga", "1c", 0.5, 0.5, 0], ["Ga", "4i", 0, 0.5, 0.3116]], "relaxed_in": "r²SCAN", "starting_structure": "a calculated one from the Alexandria database"}, "values": {"filled_shells": {"Ir 5d": {"electrons_per_atom": 8.1, "centre_eV": -3.1, "lower_mark_eV": -5.4, "upper_mark_eV": -1.2}, "Ga 4s": {"electrons_per_atom": 1.2, "centre_eV": -6.04, "lower_mark_eV": -8.9, "upper_mark_eV": -2.1}, "Ga 4p": {"electrons_per_atom": 2.0, "centre_eV": -3.1, "lower_mark_eV": -7.6, "upper_mark_eV": -0.6}}, "states_at_the_fermi_level_per_eV_per_atom": 0.28, "mean_states_per_eV_per_atom_in_ranges_from_the_fermi_level": {"−1.5 to 0 eV": 0.47, "−0.3 to 0 eV": 0.3, "0 to 0.3 eV": 0.3, "0 to 1.5 eV": 0.36}, "shares_at_the_fermi_level_percent": {"Ga 4p": 57, "Sr 4d": 15, "Ir 5d": 15, "Ga 4s": 9, "the rest": 3}, "states_at_the_fermi_level_per_eV_per_atom_of_its_element": {"Sr 4d": 0.3, "Ir 5d": 0.29, "Ga 4s": 0.037, "Ga 4p": 0.23}}, "ground_state": {"method": "r²SCAN", "program": "our DFT code", "energy_above_hull_meV_per_atom": 125, "magnetic_order": "none"}, "notes_on_the_results": {"notes": ["Within 1.5 eV of the Fermi level the density of states, per eV and atom and averaged over about 0.1 eV, is highest (0.63) at the lower end of that range. Within 1.5 eV of the Fermi level it is lowest (0.25) at +0.60 eV."]}, "run_times": {"this_property": ["Our DFT code, r²SCAN single point with density of states, 2 runs (7 atoms, 320 k-points, 2,250-point k-mesh for the density of states): 53 s each on 4 vCPUs (Intel Xeon).", "Of these, the runs added for the analysis of the shells (methods run: r²SCAN) used 3.5 vCPU-minutes.", "Of these, the runs added for the analysis of the Fermi level (methods run: r²SCAN) used 3.5 vCPU-minutes.", "A calculation may also rest on runs that weren't added for it."]}}